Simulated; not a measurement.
{"formula": "Ni2V4O9", "space_group": "Cc", "property": "electric field gradients and quadrupole couplings", "method": {"name": "r²SCAN+U (U = 2.4 eV on Ni and 1 eV on V)", "program": "our DFT code", "known_error": "In our tests on 74 crystals, none a known magnet or with a U, 83 quadrupole couplings lay typically 10% from the measured ones, but small ones can be far off, and in four salts with nearly degenerate d orbitals Fe's Mössbauer splittings were mostly 1.6 to 3 times too large."}, "notes": ["The gradients are for atoms at rest. Vzz is the tensor's principal value of largest size. A coupling is the size of eQVzz/h, for the isotope's tabulated quadrupole moment Q (Stone, IAEA, INDC(NDS)-0833, 2021). A site's number counts its element's sites in the structure's order.", "The gradients are those of the magnetic state, whose order, uneven filling of the orbitals or slight distortion can give a site a gradient or an asymmetry that the structure's symmetry forbids. Where it makes a site's atoms differ, the largest is given. An NQR line leaves out the hyperfine field of that order, which would split it.", "The remaining notes are on the crystal's structure and ground state.", "In our tests on oxides, the gap in r²SCAN with a U missed measured ones by 0.5 eV on average, and was about as often too wide as too narrow.", "r²SCAN+U can choose the wrong magnetic order, or give one to a crystal that really has none."], "caution": "Some of these results are doubtful; see the notes after them.", "structure": {"cell": {"a": 9.607, "b": 4.997, "c": 12.372, "beta": 94.31}, "sites": [["Ni", "4a", 0, 0.0028, 0], ["Ni", "4a", 0.169, 0.503, 0.8275], ["V", "4a", 0.1046, 0.4938, 0.0916], ["V", "4a", 0.2715, 0.0031, 0.4302], ["V", "4a", 0.3359, -0.001, 0.6642], ["V", "4a", 0.4394, 0.5002, 0.7685], ["O", "4a", 0.0192, 0.336, 0.7273], ["O", "4a", 0.0845, 0.1292, 0.3529], ["O", "4a", 0.1436, 0.3206, 0.9722], ["O", "4a", 0.1897, 0.1653, 0.5664], ["O", "4a", 0.2552, 0.3584, 0.1887], ["O", "4a", 0.3102, 0.1914, 0.7981], ["O", "4a", 0.3555, 0.3313, 0.3942], ["O", "4a", 0.4206, 0.1416, 0.0284], ["O", "4a", 0.4731, 0.3005, 0.6389]], "relaxed_in": "r²SCAN+U (U = 2.4 eV on Ni and 1 eV on V)", "starting_structure": "a calculated one from the Materials Project"}, "values": {"sites": {"Ni1": {"Vzz_1e21_V_per_m2": -1.09, "asymmetry": 0.86, "isotope": "61Ni", "quadrupole_coupling_size_MHz": 4.26, "highest_NQR_line_MHz": 2.38}, "Ni2": {"Vzz_1e21_V_per_m2": -2.2, "asymmetry": 0.5, "isotope": "61Ni", "quadrupole_coupling_size_MHz": 8.6, "highest_NQR_line_MHz": 4.47}, "V1": {"Vzz_1e21_V_per_m2": 7.4, "asymmetry": 0.15, "Vzz_axis": "at 27° to its shortest bond (to O)", "isotope": "51V", "quadrupole_coupling_size_MHz": 9.3, "highest_NQR_line_MHz": 1.99}, "V2": {"Vzz_1e21_V_per_m2": 7.09, "asymmetry": 0.26, "Vzz_axis": "at 59° to its shortest bond (to O)", "isotope": "51V", "quadrupole_coupling_size_MHz": 8.92, "highest_NQR_line_MHz": 1.9}, "V3": {"Vzz_1e21_V_per_m2": 7.45, "asymmetry": 0.58, "Vzz_axis": "at 63° to its shortest bond (to O)", "isotope": "51V", "quadrupole_coupling_size_MHz": 9.37, "highest_NQR_line_MHz": 1.94}, "V4": {"Vzz_1e21_V_per_m2": 7.9, "asymmetry": 0.42, "Vzz_axis": "at 28° to its shortest bond (to O)", "isotope": "51V", "quadrupole_coupling_size_MHz": 9.94, "highest_NQR_line_MHz": 2.09}, "O1": {"Vzz_1e21_V_per_m2": -4.53, "asymmetry": 0.31, "isotope": "17O", "quadrupole_coupling_size_MHz": 2.8, "highest_NQR_line_MHz": 0.825}, "O2": {"Vzz_1e21_V_per_m2": -2.64, "asymmetry": 0.38, "isotope": "17O", "quadrupole_coupling_size_MHz": 1.63, "highest_NQR_line_MHz": 0.477}, "O3": {"Vzz_1e21_V_per_m2": -2.79, "asymmetry": 0.72, "isotope": "17O", "quadrupole_coupling_size_MHz": 1.73, "highest_NQR_line_MHz": 0.479}, "O4": {"Vzz_1e21_V_per_m2": -2.75, "asymmetry": 0.94, "isotope": "17O", "quadrupole_coupling_size_MHz": 1.7, "highest_NQR_line_MHz": 0.455}, "O5": {"Vzz_1e21_V_per_m2": -3.96, "asymmetry": 0.54, "isotope": "17O", "quadrupole_coupling_size_MHz": 2.45, "highest_NQR_line_MHz": 0.7}, "O6": {"Vzz_1e21_V_per_m2": -3.1, "asymmetry": 0.39, "isotope": "17O", "quadrupole_coupling_size_MHz": 1.92, "highest_NQR_line_MHz": 0.56}, "O7": {"Vzz_1e21_V_per_m2": -3.78, "asymmetry": 0.16, "isotope": "17O", "quadrupole_coupling_size_MHz": 2.34, "highest_NQR_line_MHz": 0.698}, "O8": {"Vzz_1e21_V_per_m2": -3.83, "asymmetry": 0.26, "isotope": "17O", "quadrupole_coupling_size_MHz": 2.37, "highest_NQR_line_MHz": 0.702}, "O9": {"Vzz_1e21_V_per_m2": -3.75, "asymmetry": 0.53, "isotope": "17O", "quadrupole_coupling_size_MHz": 2.32, "highest_NQR_line_MHz": 0.665}}}, "ground_state": {"method": "r²SCAN+U", "program": "our DFT code", "energy_above_hull_meV_per_atom": 29, "magnetic_order": "ferrimagnetic", "kind_of_order_is_decided_in_this_method": false}, "notes_on_the_results": {"notes": ["By Löwdin's projections, V1's d orbitals hold 3.18 electrons, and dxy + dx²−y² − (dxz + dyz)/2 − dz² is +0.52, with z along the axis of Vzz; V3's d orbitals hold 3.27 electrons, and dxy + dx²−y² − (dxz + dyz)/2 − dz² is +0.42, with z along the axis of Vzz; V4's d orbitals hold 3.18 electrons, and dxy + dx²−y² − (dxz + dyz)/2 − dz² is +0.52, with z along the axis of Vzz. These counts move charge from anions to cations, so they compare only between sites with like neighbours, and to about 0.03 electron. A positive imbalance makes Vzz more positive, but uneven p orbitals, which aren't counted, often outweigh it.", "The gradient at Ni1 and Ni2 is less sure than the known error says. In our repeats of gradients over 0.3 × 10²¹ V/m² that passed our other checks, our DFT code's and VASP's sizes differed by over a quarter at 17 of 48 sites of Ni and 12 of 44 of Ir, against 4% of all others.", "Where the asymmetry is near 1, Vzz's sign and axis say little.", "The remaining notes are on the crystal's structure and ground state.", "The magnetic order is undecided, since the lowest states are too close to rank with confidence.", "The electrons with a U may settle in several states, and this is the lowest that a search found in this cell."]}, "run_times": {"this_property": ["Our DFT code, r²SCAN+U single point with electric field gradients (30 atoms, 128 k-points, spin-polarised): 94 s on 16 vCPUs (AMD EPYC).", "Our DFT code, r²SCAN+U single point (30 atoms, 128 k-points, spin-polarised): 1.8 min on 16 vCPUs (AMD EPYC).", "Together these used 53 vCPU-minutes."]}}